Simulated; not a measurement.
{"formula": "RbH2TeCl8", "space_group": "P-1", "property": "orbital make-up of the electronic states", "method": {"name": "r²SCAN+rVV10, with Löwdin's projections of the states", "program": "our DFT code", "known_error": "In our tests on 61 crystals, our DFT code and VASP agreed within 0.05 eV on a centre and 1 point on a share nine times in ten, but another choice of orbitals often changes a share by 10 to 60% of itself, and typically moves a centre by 0.1 eV, or by 0.3 for an early metal's d and 0.7 for a metal's p."}, "notes": ["Our DFT code projects the states on free atoms' orbitals, made orthogonal by Löwdin's method, and our own script averages over energy, so counts and shares are approximate.", "A shell's centre is the mean energy of the middle 80% of its filled states, over all its element's atoms, and its marks are the means around their 10% and 90% points. Its count includes its share of the bonds, so a formally empty shell has one too.", "Energies are from the Fermi level, and states are counted down to −12 eV, or −17 for Rb 4p, Te 5s, Te 5p and Cl 3p. A shell may have gaps between its marks, so its centre is a mean and needn't be a level. Weight in a distant band can pull a mark far out, and the centre too.", "Densities of states are of both spins, and are converged to about 5%, except beside narrow peaks and in dips. Those at the Fermi level are averaged over about 0.1 eV, so beside a steep edge they take in its tail.", "The empty d shell of Rb isn't projected on, though those of Ca, Sr and Ba are. So the other atoms' figures take in part of that weight, and can read up to about a fifth higher than they would beside one of those three.", "The rest of the states lies in shells that aren't named, such as most elements' outer s, or in no orbital, as between the atoms. Most metals' empty p shells aren't projected on, so their neighbours' counts and shares take in part of that weight.", "These states are calculated without spin–orbit coupling, which would split Rb 4p and Te 5p."], "caution": "The crystal's structure or ground state is in some doubt; see the notes after the results.", "values": {"filled_shells": {"Rb 4p": {"electrons_per_atom": 6.0, "centre_eV": -9.72, "lower_mark_eV": -9.8, "upper_mark_eV": -9.6}, "H 1s": {"electrons_per_atom": 0.4, "centre_eV": -6.03, "lower_mark_eV": -6.2, "upper_mark_eV": -5.6}, "Te 5s": {"electrons_per_atom": 1.8, "centre_eV": -12.15, "lower_mark_eV": -16.7, "upper_mark_eV": -3.4}, "Te 5p": {"electrons_per_atom": 2.6, "centre_eV": null, "lower_mark_eV": null, "upper_mark_eV": -5.2}, "Cl 3p": {"electrons_per_atom": 5.4, "centre_eV": -2.52, "lower_mark_eV": -5.4, "upper_mark_eV": -1.4}}, "states_at_the_fermi_level_per_eV_per_atom": 0.31, "mean_states_per_eV_per_atom_in_ranges_from_the_fermi_level": {"−1.5 to 0 eV": 0.36, "−0.3 to 0 eV": 0.28, "0 to 0.3 eV": 0.28, "0 to 1.5 eV": 0.056}, "shares_at_the_fermi_level_percent": {"Cl 3p": 77, "Te 5s": 21, "the rest": 2}, "states_at_the_fermi_level_per_eV_per_atom_of_its_element": {"H 1s": 0.002, "Te 5s": 0.76, "Te 5p": 0.015, "Cl 3p": 0.35}}, "structure": {"cell": {"a": 6.253, "b": 6.162, "c": 9.08, "alpha": 76.36, "beta": 78.49, "gamma": 76.81}, "sites": [["Rb", "1a", 0, 0, 0], ["H", "2i", 0.4638, 0.7029, 0.2615], ["Te", "1b", 0, 0, 0.5], ["Cl", "2i", 0.1667, 0.2193, 0.2568], ["Cl", "2i", 0.1051, 0.2393, 0.6435], ["Cl", "2i", 0.3532, 0.7305, 0.5149], ["Cl", "2i", 0.5224, 0.693, 0.117]], "relaxed_in": "r²SCAN+rVV10", "starting_structure": "a calculated one from the Alexandria database"}, "ground_state": {"method": "r²SCAN+rVV10", "program": "our DFT code", "energy_above_hull_meV_per_atom": 51, "magnetic_order": "none"}, "notes_on_the_results": {"notes": ["Part of Te 5p lies far down, among the s bands, which pull its lower mark down to −15.1 eV, and can pull its centre too, which comes out at −7.19 eV, so neither is given as a value.", "Within 1.5 eV of the Fermi level the density of states, per eV and atom and averaged over about 0.1 eV, is highest (1.54) at −1.45 eV. Within 1.5 eV of the Fermi level it is lowest (0.000) at the upper end of that range.", "The remaining notes are on the crystal's structure and ground state.", "The crystal's relaxation moved far from the starting structure.", "The ground state's Fermi level lies about 0.2 eV above a gap of about 0.8 eV, with 1 electron between them for every 12 atoms, and about 0.2 eV below a gap of about 3.1 eV, with 1 hole between them for every 12 atoms.", "By the formula's charges, its Te has a partly filled s shell, so in the real crystal those ions may split into two valences and open a gap. In our tests BaBiO₃, SrBiO₃ and BiO₂ were metals with one Bi site, but had gaps in lower forms with two."]}, "run_times": {"this_property": ["Our DFT code, r²SCAN+rVV10 single point with density of states (12 atoms, 144 k-points, 968-point k-mesh for the density of states): 91 s on 16 vCPUs (Intel Xeon)."]}}